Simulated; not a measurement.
{"formula": "Ag3AuIn2", "space_group": "Cmmm", "property": "electric field gradients and quadrupole couplings", "method": {"name": "r²SCAN", "program": "dft", "known_error": "These runs use's own PAW data, which differ from the ground state's."}, "notes": ["The gradients are for atoms at rest. Vzz is the tensor's principal value of largest size. A coupling is the size of eQVzz/h, for the isotope's tabulated quadrupole moment Q (Stone, IAEA, INDC(NDS)-0833, 2021). A site's number counts its element's sites in the structure's order.", "Spin–orbit coupling is left out, which can move the gradients at and beside Au and In. In our tests it moved some heavy elements' by next to nothing, and Bi's in Bi₂Se₃ by over half."], "caution": "Some of these results are doubtful; see the notes after them.", "values": {"sites": {"Ag1": {"Vzz_1e21_V_per_m2": 2.87, "asymmetry": 0.88}, "Ag2": {"Vzz_1e21_V_per_m2": -2.01, "asymmetry": 0.01}, "Au": {"Vzz_1e21_V_per_m2": -3.86, "asymmetry": 0.42, "Vzz_axis": "along c", "isotope": "197Au", "quadrupole_coupling_size_MHz": 51.0, "highest_NQR_line_MHz": 26.2}, "In": {"Vzz_1e21_V_per_m2": null}}}, "structure": {"cell": {"a": 4.166, "b": 12.746, "c": 4.292}, "sites": [["Ag", "2a", 0, 0, 0], ["Ag", "4i", 0, 0.3327, 0], ["Au", "2c", 0.5, 0, 0.5], ["In", "4j", 0, 0.1582, 0.5]], "relaxed_in": "r²SCAN", "starting_structure": "a calculated one from the Alexandria database"}, "ground_state": {"method": "r²SCAN", "program": "dft", "energy_above_hull_meV_per_atom": 82, "magnetic_order": "none"}, "notes_on_the_results": {"notes": ["In 10²¹ V/m², Vzz comes out as +0.17 (asymmetry 0.02) at In. That isn't given as a value, since it changes much with the k-points.", "At Au, a coarser mesh of k-points changes the gradient by 12%.", "By Löwdin's projections in the DFT code, Au's d orbitals hold 9.72 electrons, and dxy + dx²−y² − (dxz + dyz)/2 − dz² is −0.06, with z along the axis of Vzz. These counts move charge from anions to cations, so they compare only between sites with like neighbours, and to about 0.03 electron. A positive imbalance makes Vzz more positive, but uneven p orbitals, which aren't counted, often outweigh it.", "The gradient at Au is less sure than the known error says. Those of linear gold(I) were 11 to 38% too small, and those of square-planar gold(III) up to 1.9 mm/s off, most of all where the measured one is near zero.", "At Ag1 and Ag2, a coarser mesh of k-points may change the gradient by up to a quarter, or by 0.04 × 10²¹ V/m² where it is small.", "Where the asymmetry is near 1, Vzz's sign and axis say little."]}, "run_times": {"this_property": ["r²SCAN single point with electric field gradients (6 atoms, 3,600 k-points): 43 s on 4 vCPUs (Intel Xeon).", "r²SCAN single point with electric field gradients on a coarser k-mesh as a check (6 atoms, 1,728 k-points): 30 s on 4 vCPUs (Intel Xeon).", "r²SCAN single point (6 atoms, 768 k-points): 30 s on 4 vCPUs (AMD EPYC).", "Together these used 6.9 vCPU-minutes."]}}